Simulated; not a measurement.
{"formula": "YbTe", "space_group": "Fm-3m", "property": "the band gap in LAK, TASK, mTASK or HLE17, semilocal stand-ins for a hybrid", "method": {"name": "a meta-GGA made for gaps, starting from the crystal as relaxed in r²SCAN+rVV10", "program": "VASP 6.6.1", "settings": {"functional": "HLE17"}, "run_in": "HLE17", "in_general": "Each meta-GGA is self-consistent on the ground state's structure and magnetic order, without spin–orbit coupling. In our tests against measured gaps, mean errors for s–p semiconductors and wide-gap insulators were: TASK +0.1 and −0.5 eV, mTASK +0.4 and +0.5, LAK −0.2 and −2.4, HLE17 −0.3 and −1.7, and r²SCAN −0.6 and −2.5. All were low for oxides with empty d shells, and TASK averaged −0.7 in oxides and fluorides. VASP gives the levels, and our own scripts find the band edges. Any check in GPAW calls Libxc through a wrapper of our own for LAK and HLE17, and makes some of its PAW files afresh.", "caveats": ["In an insulator, potentials of this kind put the f levels of Yb too near the Fermi level. So a real gap that involves them usually comes out too small, and is often missing where the shell holds electrons.", "HLE17's authors scaled its exchange and correlation empirically, partly to match semiconductors' measured band gaps, and this crystal may have been among those used."]}, "notes": ["In an insulator, potentials of this kind put the f levels of Yb too near the Fermi level. So a real gap that involves them usually comes out too small, and is often missing where the shell holds electrons."], "structure": {"cell": {"a": 6.226}, "sites": [["Yb", "4a", 0, 0, 0], ["Te", "4b", 0.5, 0.5, 0.5]], "relaxed_in": "r²SCAN+rVV10", "starting_structure": "a measured one from the Crystallography Open Database"}, "values": {"band_gap_in_HLE17_in_eV": 1.33, "excess_of_the_least_direct_gap_over_the_band_gap_in_HLE17_in_eV": 0.3}, "notes_on_the_results": {"notes": ["Band gap in HLE17, by VASP, on the structure that r²SCAN+rVV10 gave: 1.33 eV, indirect, from Γ to X. The least direct gap is 1.63 eV, at X.", "Band gap in r²SCAN+rVV10 itself, by our DFT code in the ground state: none, as the valence and conduction bands overlap, by at least 0.17 eV."]}, "run_times": {"this_calculation": ["VASP, HLE17 ground state and band-edge search (2 atoms, 7×7×7 k-mesh): 3.2 min on 16 vCPUs (AMD EPYC)."]}}